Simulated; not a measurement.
{"formula": "MnAgAuGa", "space_group": "P-4m2", "property": "altermagnetism and spin splitting", "method": {"name": "r²SCAN", "program": "dft", "known_error": "Its classing of a given order agreed with a second analysis for all 137 antiferromagnets in our tests, so it is as sure as the calculated order and structure."}, "notes": ["In the calculated order, spins are opposed in all of the Mn–Mn pairs at 4.43 Å and in none at 4.49 Å. The real crystal's pattern can be another.", "The values leave out spin–orbit coupling.", "The remaining notes are on the crystal's structure and ground state.", "r²SCAN can give a metal moments that are too large, or that the real one lacks, and can choose the wrong order."], "caution": "The crystal's structure or ground state is in some doubt; see the notes after the results.", "structure": {"cell": {"a": 4.677, "c": 5.977}, "sites": [["Mn", "2g", 0, 0.5, 0.2465], ["Ag", "1a", 0, 0, 0], ["Ag", "1c", 0.5, 0.5, 0.5], ["Au", "1b", 0.5, 0.5, 0], ["Au", "1d", 0, 0, 0.5], ["Ga", "2g", 0, 0.5, 0.748]], "relaxed_in": "r²SCAN", "starting_structure": "a calculated one from the Alexandria database"}, "values": {"is_altermagnet": false, "largest_spin_moment_within_a_sphere_μB": 4.17}, "ground_state": {"method": "r²SCAN", "program": "dft", "energy_above_hull_meV_per_atom": 81, "magnetic_order": "antiferromagnetic", "kind_of_order_is_decided_in_this_method": false}, "notes_on_the_results": {"notes": ["It isn't an altermagnet, since a translation takes one spin's atoms to the other's, which makes the two spins' bands the same at every k-point. None of the orders that were searched is one.", "The remaining notes are on the crystal's structure and ground state.", "The crystal's structure is within 0.1 Å of space group I-4m2.", "The crystal's relaxation began in space group F-43m with 4 atoms in the primitive cell, and didn't keep that symmetry.", "The magnetic order is undecided, since the lowest states are too close to rank with confidence.", "Against the structure on which the magnetic orders were first compared, the lowest one's relaxation strains the crystal by up to 6.7%."]}}